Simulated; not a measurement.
{"formula": "Y6O5F8", "space_group": "P1", "property": "electric field gradients and quadrupole couplings", "method": {"name": "r²SCAN", "program": "dft", "known_error": "In our tests on 74 crystals, 83 quadrupole couplings of various elements lay typically 10% from the measured ones, and within 25% four times in five, though small ones can be far off."}, "notes": ["The gradients are for atoms at rest. Vzz is the tensor's principal value of largest size. A coupling is the size of eQVzz/h, for the isotope's tabulated quadrupole moment Q (Stone, IAEA, INDC(NDS)-0833, 2021). A site's number counts its element's sites in the structure's order.", "The remaining notes are on the crystal's structure and ground state.", "The gap in r²SCAN is typically 20 to 30% too narrow, by our tests."], "caution": "Some of these results are doubtful; see the notes after them.", "values": {"sites": {"Y1": {"Vzz_1e21_V_per_m2": 8.74, "asymmetry": 0.57}, "Y2": {"Vzz_1e21_V_per_m2": 2.03, "asymmetry": 0.34}, "Y3": {"Vzz_1e21_V_per_m2": -8.09, "asymmetry": 0.77}, "Y4": {"Vzz_1e21_V_per_m2": 6.62, "asymmetry": 0.49}, "Y5": {"Vzz_1e21_V_per_m2": 6.82, "asymmetry": 0.55}, "Y6": {"Vzz_1e21_V_per_m2": 7.78, "asymmetry": 0.8}, "O1": {"Vzz_1e21_V_per_m2": 1.33, "asymmetry": 0.77, "Vzz_axis": "at 84° to its shortest bond (to Y)", "isotope": "17O", "quadrupole_coupling_size_MHz": 0.824, "highest_NQR_line_MHz": 0.226}, "O2": {"Vzz_1e21_V_per_m2": 1.99, "asymmetry": 0.61, "Vzz_axis": "at 75° to its shortest bond (to Y)", "isotope": "17O", "quadrupole_coupling_size_MHz": 1.23, "highest_NQR_line_MHz": 0.348}, "O3": {"Vzz_1e21_V_per_m2": 1.16, "asymmetry": 0.95, "Vzz_axis": "at 53° to its shortest bond (to Y)", "isotope": "17O", "quadrupole_coupling_size_MHz": 0.72, "highest_NQR_line_MHz": 0.192}, "O4": {"Vzz_1e21_V_per_m2": -1.34, "asymmetry": 0.63, "Vzz_axis": "at 45° to its shortest bond (to Y)", "isotope": "17O", "quadrupole_coupling_size_MHz": 0.83, "highest_NQR_line_MHz": 0.233}, "O5": {"Vzz_1e21_V_per_m2": -0.92, "asymmetry": 0.6, "Vzz_axis": "at 55° to its shortest bond (to Y)", "isotope": "17O", "quadrupole_coupling_size_MHz": 0.572, "highest_NQR_line_MHz": 0.162}, "F1": {"Vzz_1e21_V_per_m2": -1.11, "asymmetry": 0.53}, "F2": {"Vzz_1e21_V_per_m2": -3.68, "asymmetry": 0.1}, "F3": {"Vzz_1e21_V_per_m2": -2.47, "asymmetry": 0.32}, "F4": {"Vzz_1e21_V_per_m2": -1.57, "asymmetry": 0.95}, "F5": {"Vzz_1e21_V_per_m2": -3.07, "asymmetry": 0.31}, "F6": {"Vzz_1e21_V_per_m2": -1.87, "asymmetry": 0.64}, "F7": {"Vzz_1e21_V_per_m2": -3.79, "asymmetry": 0.78}, "F8": {"Vzz_1e21_V_per_m2": -4.21, "asymmetry": 0.78}}}, "structure": {"cell": {"a": 5.436, "b": 5.49, "c": 8.679, "alpha": 73.81, "beta": 88.69, "gamma": 89.22}, "sites": [["Y", "1a", 0, 0, 0], ["Y", "1a", -0.0002, 0.6811, 0.6643], ["Y", "1a", 0.0029, 0.3472, 0.3122], ["Y", "1a", 0.4057, 0.1777, 0.6523], ["Y", "1a", 0.4355, 0.8048, 0.3423], ["Y", "1a", 0.4458, 0.5433, 0.9667], ["O", "1a", 0.1891, 0.5083, 0.4943], ["O", "1a", 0.192, 0.0202, 0.4802], ["O", "1a", 0.2031, 0.3379, 0.8342], ["O", "1a", 0.2111, 0.6721, 0.1548], ["O", "1a", 0.2163, 0.8484, 0.8204], ["F", "1a", 0.2992, 0.172, 0.1549], ["F", "1a", 0.6437, 0.8746, 0.5583], ["F", "1a", 0.6667, 0.4234, 0.4431], ["F", "1a", 0.6872, 0.7074, 0.1407], ["F", "1a", 0.6803, 0.4104, 0.758], ["F", "1a", 0.7177, 0.8881, 0.839], ["F", "1a", 0.82, 0.3509, 0.0439], ["F", "1a", 0.8226, 0.9971, 0.2797]], "relaxed_in": "r²SCAN", "starting_structure": "a calculated one from the Alexandria database"}, "ground_state": {"method": "r²SCAN", "program": "dft", "energy_above_hull_meV_per_atom": 52, "magnetic_order": "none"}, "notes_on_the_results": {"notes": ["By Löwdin's projections, O1's p orbital along the axis of Vzz holds 1.67 electrons, and the two across it 1.68 each on average; O2's p orbital along the axis of Vzz holds 1.66 electrons, and the two across it 1.68 each on average; O4's p orbital along the axis of Vzz holds 1.70 electrons, and the two across it 1.67 each on average. These counts move charge from anions to cations, so they compare only between sites with like neighbours, and to about 0.03 electron. In our tests an imbalance of under 0.2 electron followed the gradient poorly.", "Where the asymmetry is near 1, Vzz's sign and axis say little.", "The remaining notes are on the crystal's structure and ground state.", "Another structure of this formula, one from the Materials Project in space group P2_1/c, lies 38 meV per atom below the crystal."]}, "run_times": {"this_property": ["r²SCAN single point with electric field gradients (19 atoms, 168 k-points): 15 s on 16 vCPUs (AMD EPYC).", "r²SCAN single point (19 atoms, 168 k-points): 35 s on 16 vCPUs (Intel Xeon).", "Together these used 13 vCPU-minutes."]}}